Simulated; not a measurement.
{"formula": "GaAlS3", "space_group": "Cc", "property": "second-order optical susceptibility", "method": {"name": "r²SCAN perturbation theory to third order, for the electrons at low frequency with the ions held", "program": "The DFT code, with our own scripts for the figures over directions", "known_error": "In our tests on 17 crystals with gaps over 1.5 eV in r²SCAN, a main entry was typically 15% from the one measured with infrared light and at worst 3 times it, in NaNO₂, and small entries were far rougher."}, "notes": ["The response has local fields but no excitons, and keeps r²SCAN's own gap, which is about 2.8 eV on its k-mesh, though a mesh can miss the band edges.", "d is half of χ⁽²⁾, in Voigt's notation with x along a, y along b and z normal to both. Symmetry, and Kleinman's at low frequency, gives the entries that aren't listed, and all change sign in the inverted crystal.", "A powder's d is Kurtz and Perry's root mean square over orientations, which ignores phase matching. The largest d is a size, without its sign.", "The remaining notes are on the crystal's structure and ground state.", "The gap in r²SCAN is typically 20 to 30% too narrow, by our tests."], "caution": "The crystal's structure or ground state is in some doubt; see the notes after the results.", "values": {"powder_d_pm_per_V": 5.36, "largest_d_with_pump_and_harmonic_polarised_alike_pm_per_V": 8.37, "light_polarised_for_that_d": "at θ = 70° from z and φ = 0° from x", "d_pm_per_V": {"d11": -5.31, "d31": -5.23, "d32": -4.65, "d33": 4.18, "d12": 2.69, "d13": 1.83}, "refractive_indices_for_light_polarised": {"at θ = 62° from z and φ = 0° from x": 2.195, "along b": 2.221, "at θ = 28° from z and φ = 180° from x": 2.256}, "miller_ratio_pm_per_V": 0.087}, "structure": {"cell": {"a": 11.277, "b": 6.476, "c": 7.04, "beta": 121.31}, "sites": [["Ga", "4a", 0, 0.0996, 0], ["Al", "4a", 0.1583, 0.4325, 0.4885], ["S", "4a", 0.127, 0.09, 0.3844], ["S", "4a", 0.2933, 0.4208, 0.8701], ["S", "4a", 0.4588, 0.0887, 0.3562]], "relaxed_in": "r²SCAN", "starting_structure": "a calculated one, made by putting other elements into a structure from the Materials Project or the Crystallography Open Database and relaxing it with the learned potential PET-OMat"}, "ground_state": {"method": "r²SCAN", "program": "dft", "energy_above_hull_meV_per_atom": 10, "magnetic_order": "none"}, "notes_on_the_results": {"notes": ["Miller's ratio is the powder's d over the cube of the mean linear susceptibility. The run bounds its own numerical error at 0.01 pm/V in an entry of d.", "The remaining notes are on the crystal's structure and ground state.", "The crystal lies 10 meV per atom above another structure of this formula, one built by analogy with a form of GaCrSe₃, in space group Pnma."]}, "run_times": {"this_property": ["r²SCAN DFPT Raman tensors and χ⁽²⁾ with their ground state (10 atoms, 4×4×4 k-mesh, further k-points of its own for the field's response): 2.8 min on 16 vCPUs (Intel Xeon)."]}}